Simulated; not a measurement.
{"title": "On bare β-Ga₂O₃(010), Hacnac hands one acnac to one Ga atom, while the rest of it bonds to an O atom", "sort": "barrier of a ligand's transfer to an oxide", "process": "A model of a step in thermal atomic layer etching. Materials and reagents are varied systematically, so this pair needn't be a known or workable etch.", "equation": "O* + Hacnac → O–H* + acnac*", "notation": "A star marks what is bound to the surface. Each gas is the one written molecule, though some would condense or form dimers, as those of Al and Ga do strongly. acnac is 4-iminopent-2-en-2-olate.", "surface": "bare β-Ga₂O₃(010). The reacting atom is one of the top Ga atoms, chosen for its low coordination. It starts with 3 O as neighbours. Only paths that hand the ligand to that atom were searched.", "series": [{"series": "On oxides, Hacnac hands one acnac to a metal atom, while the rest of it bonds to an O atom", "what_changes": "the surface", "here": "bare β-Ga₂O₃(010)"}, {"series": "On bare β-Ga₂O₃(010), HL hands one L to one Ga atom, while the rest of it bonds to an O atom", "what_changes": "the ligand L", "here": "acnac"}], "method": {"slab": "The slab was cut from the bulk crystal, with 6 planes, of which the lowest 2 are held. Its back is bare and relaxed. For this record DFT relaxed all but the 40 held atoms of the slab's 120 (Ga₄₈O₇₂), in a periodic cell of 11.59 by 12.21 Å at 104° (1.37 nm²) that is 27.5 Å high.", "dft": "Plane-wave PAW DFT, with a cutoff of 540 eV (around which the plane waves fade out), the Γ point alone, Gaussian smearing of 0.02 eV and a dipole correction. Each gas is one molecule in a box, at the same cutoff. Structures were converged on r²SCAN+rVV10's own forces, to 0.03 eV/Å unless a doubt says otherwise, by our optimiser, in which a learned potential only chooses the next point. Each energy is then a single point with a search for lower electronic states, magnetic ones included. The values in HSE06-D3(BJ), rev-vdW-DF2, RPBE and ωB97M-V are such single points on r²SCAN+rVV10's structures, and not those methods' own minima or saddles. RPBE has no dispersion term, so can put a state that dispersion binds, as it does a large adsorbed molecule, far too high.", "search": "Paths were searched with the potential PET-MAD (PET-MAD-S 1.6, learned from r²SCAN without spin), with D3(BJ) added. From 16 choices of reacting atoms it relaxed 215 poses with the bonds half made, tried to climb from 32 of them to saddles, and drove the bonds from 20 other starts, and found 37 paths, repeats included. The choices were of these sorts: H goes to a bridging O of the same Ga atom; H goes to a bridging O that isn't bonded to that Ga atom. One of the lowest paths was then tried in DFT. A lower path, or another reaction altogether, may exist. Any barrier between the gas and the path's start wasn't searched for in DFT."}, "known_errors": ["This sort of step hasn't been checked against measurements on surfaces.", "A search with twice the effort and another seed led DFT to a highest saddle or a product over 0.1 eV lower in 8 of 28 repeated cases (by up to 1.19 eV), and to another sort of outcome in 3. On bare oxides alone, it found a lower one in 4 of 7. A finer k-mesh changed 14 cases' energies by 0.003 eV on average (0.4% of their mean size), and by at most 0.01.", "Molecules and crystals passed our check of the changes between like cases, against measured or tabulated enthalpies, which include the vibrations that these energies lack. r²SCAN+rVV10's mean errors, with their shares of the enthalpies' mean size, were 0.17 eV (5%) for 19 sublimations of halides, 0.10 eV (9%) for 13 gaseous dimers and adducts, 0.31 eV (33%) for 9 gas reactions that each exchange two to four F for Cl (half of it from InF₃ alone) and 0.33 eV (35%) for 4 reactions that form gaseous acetylacetonates. In the first two groups its values mostly lie above the enthalpies. On r²SCAN+rVV10's structures the four shares were 4, 8, 50 and 52% in HSE06-D3(BJ); 11, 10, 39 and 46% in rev-vdW-DF2; 43, 42, 41 and 53% in RPBE; 4, 5, 35 and 24% in ωB97M-V.", "Energies are electronic ones, extrapolated to no smearing, with no zero-point, thermal or entropy terms and no spin–orbit coupling. They hold for this slab and coverage, and the slab's size wasn't varied for this case."], "reacting_bonds": {"site_and_mechanism": "H goes to a bridging O of the same Ga atom", "bonds_to_form": ["O122–Ga104", "H121–O111"], "bonds_to_break": ["H121–N128"], "bonds_free_to_break_or_stay": ["O111–Ga104"]}, "outcome": "No barrier was found along this path. DFT followed it downhill to the reacted state. It starts 0.54 eV below the reactants apart, with the gas's nearest atom 2.5 Å from one of the surface's. The gas can also stay whole, as the adsorbed complex, and the barrier from that is unknown.", "values": [{"quantity": "barrier from the path's start to its end", "definition": "No saddle was found, in r²SCAN+rVV10. The other methods didn't test that.", "eV": {"r²SCAN+rVV10": 0.0}}, {"quantity": "adsorption energy", "definition": "The energy of the adsorbed complex less that of the reactants apart. It's negative where the gas binds, before it reacts. Only places near the reacting sites were searched.", "eV": {"r²SCAN+rVV10": -2.64, "HSE06-D3(BJ)": -2.53, "rev-vdW-DF2": -2.2, "RPBE": -0.88, "ωB97M-V": -2.64}, "agreement": "The slab's 4 methods with dispersion agree on the sign, and span 0.44 eV, or 17% of r²SCAN+rVV10's value. RPBE, without dispersion, has the same sign as r²SCAN+rVV10."}, {"quantity": "reaction energy", "definition": "The energy of the path's end less that of the reactants apart. It's negative where the step releases energy. The product is the minimum in which this path ends, and may not be the lowest.", "eV": {"r²SCAN+rVV10": -3.04, "HSE06-D3(BJ)": -3.0, "rev-vdW-DF2": -2.57, "RPBE": -1.43, "ωB97M-V": -3.06}, "agreement": "The slab's 4 methods with dispersion agree on the sign, and span 0.49 eV, or 16% of r²SCAN+rVV10's value. RPBE, without dispersion, has the same sign as r²SCAN+rVV10."}, {"quantity": "reaction energy once the surface has settled", "definition": "The same equation's energy, with the surface after in the lowest form that a separate search found for the ligand on that atom. It was relaxed by DFT, at a cutoff of 570 eV throughout, and no path to it was calculated. This record's doubts don't cover that form. In that form the metal atom has moved by 1.4 Å, and the value includes that. The surface's own O may have changed sites or bonds in it. In that form, 1 of the surface's own O has changed site. That state's energy includes this, on which the methods can differ much.", "eV": {"r²SCAN+rVV10": -4.05, "rev-vdW-DF2": -3.55, "RPBE": -2.36, "HSE06-D3(BJ)": -4.1, "ωB97M-V": -4.21}, "agreement": "The slab's 4 methods with dispersion agree on the sign, and span 0.66 eV, or 16% of r²SCAN+rVV10's value. RPBE, without dispersion, has the same sign as r²SCAN+rVV10."}], "states": {"about": "All of these are r²SCAN+rVV10's, unless a key names another method. An atom's number is its place in the cell, and a bonded neighbour is any atom within about 1.3 times the sum of the covalent radii, which at a saddle can be a mere contact. Energies count from the surface before the step, with any arriving gas far away. Stiff vibrations are the harmonic ones above 1300 cm⁻¹, of the atoms around the reacting bonds alone. A slab's gap and edges are those of the whole thin slab at its k-points, surface states and underside included, so they aren't the material's own. Where a molecule has no bound empty level, its LUMO is a state of its box. The dipole is the whole cell's, and is positive where its positive end is on top.", "in_order": [{"state": "the surface before the step", "is": "a minimum", "lengths_Å": {"O111–Ga104": 1.73}, "bonded_neighbours_Å": {"Ga104": "O111 1.73, O116 1.79, O98 1.83", "O111": "Ga104 1.73, Ga85 1.85"}, "bader_charges_e": {"Ga104": 1.85, "O111": -1.24}, "gap_eV": {"r²SCAN+rVV10": 1.92, "HSE06-D3(BJ)": 3.11}, "band_edges_from_the_vacuum_eV": {"r²SCAN+rVV10": {"highest_filled": -6.41, "lowest_empty": -4.48}, "HSE06-D3(BJ)": {"highest_filled": -7.19, "lowest_empty": -4.08}}, "dipole_e_Å": 0.0}, {"state": "the arriving gas", "is": "a molecule of C₅H₉NO", "lengths_Å": {"H121–N128": 1.02}, "stiff_vibrations_per_cm": [1363, 1412, 1581, 1624, 3352, 3684], "bonded_neighbours_Å": {"H121": "N128 1.02", "O122": "C123 1.24", "N128": "H136 1.00, H121 1.02, C126 1.34"}, "bader_charges_e": {"H121": 0.51, "O122": -1.21, "N128": -1.27}, "homo_lumo_gap_eV": {"r²SCAN+rVV10": 3.9, "HSE06-D3(BJ)": 4.72}}, {"state": "the adsorbed complex", "is": "a minimum off the path, the lowest that was found with the gas whole, which may lie at another site", "energy_eV": -2.64, "lengths_Å": {"H121–N128": 1.02, "O122–Ga104": 1.94, "N128–Ga102": 2.13}, "stiff_vibrations_per_cm": [1380, 1544, 1586, 3352, 3425], "bonded_neighbours_Å": {"Ga102": "O109 1.76, O114 1.83, O100 1.84, N128 2.13", "Ga104": "O111 1.75, O116 1.85, O98 1.85, O122 1.94", "H121": "N128 1.02", "O122": "C123 1.26, Ga104 1.94", "N128": "H136 1.02, H121 1.02, C126 1.39, Ga102 2.13"}, "bader_charges_e": {"Ga102": 1.88, "Ga104": 1.95, "H121": 0.5, "O122": -1.27, "N128": -1.25, "sum over the atoms from the gas": 0.16}, "gap_eV": {"r²SCAN+rVV10": 1.86, "HSE06-D3(BJ)": 3.0}, "dipole_e_Å": 1.13, "other_bonds_since_the_reactants": "Ga102–N128 formed"}, {"state": "the path's start", "is": "no minimum, but the point from which DFT's free relaxation began, as the potential's search placed it", "energy_eV": -0.54, "lengths_Å": {"O122–Ga104": 3.27, "H121–O111": 2.48, "H121–N128": 1.02, "O111–Ga104": 1.74}}, {"state": "the path's end", "is": "a minimum", "energy_eV": -3.04, "lengths_Å": {"O122–Ga104": 1.84, "H121–O111": 0.98, "H121–N128": 2.02, "O111–Ga104": 1.87}, "stiff_vibrations_per_cm": [1398, 1450, 1548, 3480, 3508], "bonded_neighbours_Å": {"Ga104": "O116 1.81, O98 1.82, O122 1.84, O111 1.87", "O111": "H121 0.98, Ga104 1.87, Ga85 1.98", "H121": "O111 0.98", "O122": "C123 1.28, Ga104 1.84", "N128": "H136 1.02, C126 1.34, Ga101 1.96"}, "bader_charges_e": {"Ga104": 2.01, "O111": -1.27, "H121": 0.61, "O122": -1.3, "N128": -1.3, "sum over the atoms from the gas": 0.03}, "gap_eV": {"r²SCAN+rVV10": 1.98, "HSE06-D3(BJ)": 3.17}, "dipole_e_Å": 0.9, "other_bonds_since_the_reactants": "Ga101–N128 formed"}]}, "structures": {"about": "Positions in Å of the reacting groups and the atoms that hold them, with the vacuum along +z. The minima and saddles are r²SCAN+rVV10's. The slab is periodic in its plane, so two bonded atoms may be printed a cell apart.", "the path's start": "Ga85 1.61 9.99 12.36; O98 4.45 11.79 12.27; Ga101 1.49 13.27 13.48; Ga104 4.33 10.49 13.56; O111 2.71 9.95 13.85; O116 5.86 9.57 13.75; H121 2.74 10.75 16.20; O122 4.58 10.87 16.80; C123 4.49 11.49 17.87; C124 5.73 11.74 18.69; C125 3.25 11.97 18.40; C126 2.03 11.77 17.79; C127 0.76 12.24 18.43; N128 1.91 11.18 16.59; H129 6.56 11.17 18.30; H130 5.98 12.81 18.65; H131 5.57 11.50 19.74; H132 3.26 12.49 19.35; H133 0.21 12.89 17.76; H134 0.12 11.38 18.66; H135 0.96 12.77 19.35; H136 1.02 10.84 16.27", "the path's end": "Ga85 1.53 9.95 12.20; O98 4.36 11.84 12.25; Ga101 1.48 13.02 13.73; Ga104 4.39 10.74 13.71; O111 2.75 9.85 13.75; O116 5.78 9.59 13.71; H121 2.22 10.25 14.47; O122 4.39 11.70 15.28; C123 4.16 12.49 16.26; C124 5.36 13.15 16.83; C125 2.92 12.69 16.88; C126 1.65 12.23 16.52; C127 0.59 12.17 17.59; N128 1.29 11.84 15.29; H129 6.19 12.44 16.90; H130 5.66 13.93 16.12; H131 5.18 13.60 17.80; H132 2.98 13.20 17.83; H133 -0.23 12.83 17.32; H134 0.19 11.15 17.64; H135 0.97 12.43 18.57; H136 0.36 11.44 15.31"}, "run_times": ["search for a molecule's low forms with the learned potential OrbMol-v2 (16 atoms): 68 s on 8 vCPUs (Intel Xeon).", "search for the step's paths with the learned potential PET-MAD and D3(BJ) (136 atoms): 2,765 s on 16 vCPUs (AMD EPYC).", "r²SCAN+rVV10 relaxation, with the learned potential PET-MAD choosing the steps, 13 runs (120 to 136 atoms): 47 to 160 s each on 16 vCPUs (AMD EPYC, AMD EPYC 9755, Intel Xeon).", "r²SCAN+rVV10 single point, with a search for lower electronic states, 15 runs (120 to 136 atoms): 66 to 276 s each on 16 vCPUs (AMD EPYC, AMD EPYC 9755, Intel Xeon, Intel Xeon 6975P-C).", "r²SCAN+rVV10 relaxation of a molecule in the DFT code, with the learned potential PET-MAD choosing the steps (16 atoms): 58 s on 8 vCPUs (AMD EPYC).", "r²SCAN+rVV10 single point of a molecule in the DFT code, with a search for lower electronic states, 2 runs (16 atoms): 53 to 67 s each on 8 vCPUs (AMD EPYC).", "r²SCAN+rVV10 search for saddles and their ends in the DFT code, with the learned potential PET-MAD choosing the steps (136 atoms): 315 s on 16 vCPUs (AMD EPYC).", "rev-vdW-DF2 single point of a molecule in the DFT code, with a search for lower electronic states, 2 runs (16 atoms): 33 to 46 s each on 8 vCPUs (AMD EPYC).", "RPBE single point of a molecule in the DFT code, with a search for lower electronic states, 2 runs (16 atoms): 18 to 22 s each on 8 vCPUs (AMD EPYC, Intel Xeon).", "HSE06-D3(BJ) single point of a molecule in the DFT code, with a search for lower electronic states (16 atoms): 154 s on 8 vCPUs (Intel Xeon).", "ωB97M-V single point of a molecule in the DFT code, with a search for lower electronic states (16 atoms): 369 s on 8 vCPUs (Intel Xeon).", "rev-vdW-DF2 single point, with a search for lower electronic states, 3 runs (120 to 136 atoms): 42 to 123 s each on 16 vCPUs (AMD EPYC, AMD EPYC 9755).", "RPBE single point, with a search for lower electronic states, 3 runs (120 to 136 atoms): 30 to 65 s each on 16 vCPUs (AMD EPYC, AMD EPYC 9755).", "HSE06-D3(BJ) single point, with a search for lower electronic states (120 atoms): 236 s on 16 vCPUs (AMD EPYC).", "ωB97M-V single point, with a search for lower electronic states (120 atoms): 797 s on 16 vCPUs (AMD EPYC).", "rev-vdW-DF2 single points on 2 structures in the DFT code, with a search for lower electronic states (136 atoms): 142 s on 16 vCPUs (AMD EPYC).", "RPBE single points on 2 structures in the DFT code, with a search for lower electronic states (136 atoms): 109 s on 16 vCPUs (Intel Xeon).", "HSE06-D3(BJ) single points on 2 structures in the DFT code, with a search for lower electronic states (136 atoms): 32 s on one H100.", "ωB97M-V single points on 2 structures in the DFT code, with a search for lower electronic states (136 atoms): 83 s on one H100.", "r²SCAN+rVV10 force constants by finite differences in the DFT code, 3 runs (120 to 136 atoms): 247 to 2,253 s each on 16 vCPUs (AMD EPYC, Intel Xeon).", "r²SCAN+rVV10 force constants by finite differences in the DFT code (16 atoms): 285 s on 8 vCPUs (AMD EPYC).", "search for low forms with the learned potential PET-MAD and D3(BJ), 4 runs (122 to 136 atoms): 1,364 to 3,642 s each on 16 vCPUs (AMD EPYC, Intel Xeon).", "search for low forms with the learned potential PET-MAD and D3(BJ) (120 atoms): 2,287 s on 32 vCPUs (AMD EPYC).", "HSE06-D3(BJ) single point, with a search for lower electronic states (120 atoms): 12 s on one H200.", "ωB97M-V single point, with a search for lower electronic states (120 atoms): 27 s on one H200.", "HSE06-D3(BJ) single point, with a search for lower electronic states (136 atoms): 18 s on one H100.", "ωB97M-V single point, with a search for lower electronic states (136 atoms): 37 s on one H100.", "r²SCAN+rVV10 relaxation of a molecule in the DFT code, with the learned potential OrbMol-v2 choosing the steps (16 atoms): 30 s on 16 vCPUs (AMD EPYC).", "HSE06-D3(BJ) single point of a molecule in the DFT code, with a search for lower electronic states (16 atoms): 19 s on one H200.", "ωB97M-V single point of a molecule in the DFT code, with a search for lower electronic states (16 atoms): 20 s on one H200."]}